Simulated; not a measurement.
{"property": "capture of carriers at a defect's level", "host": "wurtzite GaN", "formula": "GaN", "space_group": "P6_3mc", "defect": "Mn on a site of Ga next to O on a site of N", "symbol": "Mn_Ga–O_N", "level": "(+2/+1)", "series": ["Capture at the levels of Mn_Ga–O_N in wurtzite GaN", "Capture at the (+2/+1) level of Mn_Ga in wurtzite GaN, alone and with a neighbouring defect", "Capture at the (+2/+1) level of O_N in wurtzite GaN, alone and with a neighbouring defect"], "method": "Every value is calculated by DFT, and not measured, in our plane-wave PAW DFT code. Each is under its method's name: the screened hybrid HSE06; DD-r²SCAN, which is r²SCAN with a share of 1/ε∞ = 0.184 of unscreened exact exchange; the middle-range hybrid HISS; or plain r²SCAN, whose gap is too narrow. The cell has 156 sites, on r²SCAN's lattice, with one mean-value k-point and smooth cutoffs centred on 510 eV (HSE06 and HISS) and 540 eV (DD-r²SCAN and r²SCAN). Each charge's start came from a search of many sites, shapes and spins in r²SCAN and HSE06, on an earlier build. HSE06 relaxed those starts. To find two states that a downhill path joins, one charge's structure is then given the other charge and relaxed. Each method relaxed both states at those spins, and followed each along the line through the minima, with closed shells kept unpolarised. Lower electronic states were searched for at both minima's structures, and not at the other points. The points take a looser SCF tolerance than the default, which moved a test's energy by under 0.2 meV. Where the carrier leaves its orbital on the defect, the difference of the two curves is extended as a straight line. Levels have Kumagai and Oba's correction (Phys. Rev. B 89, 195205), and count from that method's own band edges. The ions beyond the cell are added, as a second vibration that a point charge displaces, to the relaxation energies, Huang–Rhys factors, light, barriers and cross-sections. Cross-sections follow Alkauskas, Yan and Van de Walle (Phys. Rev. B 90, 075202), on each method's anharmonic curves. All take HSE06's electron–phonon coupling with the bands within 26 meV of the edge, uncorrected for the cell's charge, and a point charge's Sommerfeld factor at HSE06's harmonic mean mass. That analysis is by our own code. There is no spin–orbit coupling, dispersion term, vibrational entropy or narrowing of the gap by vibrations.", "lab_check": {"result": "This kind missed most of the marks that were set before it was compared with measurements. Only its levels passed. The figures are HSE06's, mostly for Si, Ge and GaN, and no gate oxide or silicon nitride was checked.", "levels": "Passed in HSE06 and DD-r²SCAN, and missed in the other two. 55 of 57 were found, and missed by 0.13 eV on average (10% of the gap), and by up to 0.67. DD-r²SCAN's missed by 0.13, HISS's by 0.18 and r²SCAN's by 0.28. Differences within a host missed by 0.14 eV, which is 90% of their mean size, though those over 0.2 eV had the right sign in 93% of pairs. The only three in oxides (Ga₂O₃ and ZnO) were all about 0.4 eV too shallow (34 to 71% of their depth). HSE06's gaps of GaN and AlN are 8% too narrow, and the other hybrids' 5 to 16% too wide. Oxides' gaps may be further off.", "relaxation_energies": "Missed. 20 were too large by 0.17 eV on average (53% of the measured mean), as an offset and not a factor, and the other hybrids' were larger still. In GaN about 0.07 eV of that comes from how the measured ones are defined. Changes within a host were good to 28%, and those over 0.1 eV had the right sign in 96% of pairs. Ten phonon energies were 37% too low, largely as they leave out the ions beyond the cell.", "light": "Missed. All 16 energies were too low, by 0.45 eV on average (17%; DD-r²SCAN's missed by 12% and HISS's by 11%) and by up to 1.3 in ZnO, though changes over 0.2 eV within a host all had the right sign. Ten widths in GaN were within 11% on average, but their order was unreliable.", "cross_sections": "Missed badly. 30 of 44 got a value. The 16 that release under three times their relaxation energy were off by a median factor of 10, and by up to 10⁵. The other 14 were off by a median factor of about 6,000, and by up to 10¹⁰ or more, nearly all too low, as were all 7 at attractive centres.", "barriers": "Missed. The cross-sections' own had a value for only 11, which missed by 0.02 eV on average, or as much as their size. Of the 16 classical barriers on the curves, 8 were under 0.1 eV, and the rest were 0.12 to 2.3 eV. So a high barrier or a small cross-section here doesn't show that the real capture is slow."}, "known_error": "A random sample, of 69 levels of 25 defects, was repeated in HSE06 in a cell about twice as large, at one k-point. In gaps over 2 eV the levels moved by 0.3% of the gap on average, the relaxation energies by 1.5% of their mean and the barriers by 5% of theirs. In narrower gaps those were 1.3%, 7% and 27%, the last mostly in a few cases. Cross-sections typically moved under twofold, but at worst by over 10⁵ (in Ge). By the later, fuller set of those repeats, about one in nine distances between the minima, and one in seven Huang–Rhys factors, moved by 10% or more. Searching 26 crossings in all coordinates changed their barriers by about 20% of their mean, and lowered 5 by over 0.1 eV. In a small cell, VASP's HSE06 repeated 172 sums of the two relaxation energies to 0.3% of their mean in the wider gaps, and to 0.5% in the narrower. In one more it ended in another electronic state, and was 55% higher. A barrier that rests on an extended curve is rough. Searching 61 defects again, with three times the random moves, found a lower state at 7 of their 183 stable charges (4%).", "definitions": "Q is the mass-weighted distance along the straight line from the higher charge's minimum (x = 0) to the lower's (x = 1). A charge's relaxation energy is its energy at the other's structure above its own minimum. Its phonon energy is from the cell's curvature along Q about that minimum, and its Huang–Rhys factor counts the phonons in its relaxation. A barrier on the curves is the least classical energy at which the two states meet, with the carrier at its band's edge. Tunnelling or a crossing off the line can make a real activation energy far lower, and a repulsive centre's field adds to it. Marcus's is (released − λ)²/4λ, for the mean relaxation energy λ, where the two are within twofold. A capture is inverted if it releases more than the final charge's relaxation energy. Light's energies are vertical ones, between the level and that band's edge. They're given where they lie in the gap and both charges keep the carrier on the defect, and don't show that it glows. A width is at half height, for a Gaussian. It takes one vibration along the line for all those in the cell, and so is narrower than they would give wherever soft and stiff ones both take part. A cross-section is for direct capture by many phonons alone, into one final structure, and is the coefficient over √(3kT/m), with the density-of-states mass. It leaves out capture through excited or hydrogen-like states, other vibrations, Auger capture and light, so a real one can be far larger. The carrier is taken to be in its band, though many oxides trap holes by themselves. A host's atom between the sites, with an empty site beside it, has sometimes just swung aside by about 1 Å, with its bonds whole. A small v is a vacancy.", "notes_with_values_in_HSE06_unless_they_name_another_method": ["Some of these results are doubtful; see the notes after them."], "band_gap_eV": {"HSE06": 3.21, "DD-r²SCAN": 3.69, "HISS": 4.06, "r²SCAN": 2.36}, "level_above_valence_band_eV": {"HSE06": 0.27, "DD-r²SCAN": 0.42, "HISS": 0.28, "r²SCAN": 0.18}, "distance_between_the_minima_u½Å": {"HSE06": 1.48, "DD-r²SCAN": 1.47, "HISS": 1.47, "r²SCAN": 1.44}, "longest_move_of_an_atom_Å": {"HSE06": 0.14, "DD-r²SCAN": 0.14, "HISS": 0.14, "r²SCAN": 0.14}, "part_of_each_relaxation_energy_from_ions_beyond_the_cell_eV": 0.14, "states": [{"charge": 2, "net_spin_μB": 3, "structure_in_HSE06": "One Mn lies on a 4-fold site of Ga, with 3 N at 1.84 Å and 1 O at 2.08 Å. One O lies on a 4-fold site of N, with 3 Ga at 2.01 to 2.03 Å and 1 Mn at 2.08 Å. Those two atoms are 2.08 Å apart.", "relaxation_energy_eV": {"HSE06": 0.61, "DD-r²SCAN": 0.58, "HISS": 0.6, "r²SCAN": 0.56}, "phonon_energy_meV": {"HSE06": 45, "DD-r²SCAN": 44, "HISS": 44, "r²SCAN": 44}, "Huang_Rhys_factor": {"HSE06": 12.0, "DD-r²SCAN": 12.0, "HISS": 12.0, "r²SCAN": 11.0}}, {"charge": 1, "net_spin_μB": 4, "structure_in_HSE06": "One Mn lies on a 4-fold site of Ga, with 3 N at 1.92 to 1.94 Å and 1 O at 2.15 Å. One O lies on a 4-fold site of N, with 3 Ga at 1.99 to 2.00 Å and 1 Mn at 2.15 Å. Those two atoms are 2.15 Å apart.", "relaxation_energy_eV": {"HSE06": 0.76, "DD-r²SCAN": 0.74, "HISS": 0.78, "r²SCAN": 0.68}, "phonon_energy_meV": {"HSE06": 48, "DD-r²SCAN": 47, "HISS": 49, "r²SCAN": 46}, "Huang_Rhys_factor": {"HSE06": 14.0, "DD-r²SCAN": 14.0, "HISS": 15.0, "r²SCAN": 13.0}}], "electron_capture": {"reaction": "Mn_Ga–O_N(+2) + e⁻ → Mn_Ga–O_N(+1)", "centre": "attractive", "energy_released_eV": {"HSE06": 2.94, "DD-r²SCAN": 3.27, "HISS": 3.78, "r²SCAN": 2.18}, "barrier_rests_on_an_extended_curve_in": "HSE06, DD-r²SCAN, HISS and r²SCAN", "barrier_on_the_curves_eV": {"HISS": "over 2.5"}, "Marcus's_barrier_eV": {"HSE06": 1.86, "DD-r²SCAN": "over 2.5", "HISS": "over 2.5", "r²SCAN": 0.98}, "emitted_light_eV": {"HSE06": 2.19, "DD-r²SCAN": 2.53, "HISS": 3.0, "r²SCAN": 1.5}, "its_width_at_0_K_eV": {"HSE06": 0.5, "DD-r²SCAN": 0.5, "HISS": 0.52, "r²SCAN": 0.47}, "doubts_on_the_cross_section": "In HSE06 the capture releases over three times its relaxation energy, where one vibration gives far too little, and other routes usually take over. The coupling along the line is very weak, as it is where symmetry forbids it, so other vibrations, or a band just past the edge, may carry the capture. An attractive centre often captures much faster through its hydrogen-like states.", "direct_multiphonon_cross_section_at_300_K_cm²": {"HSE06": "under 1e-24", "DD-r²SCAN": "under 1e-24", "HISS": "under 1e-24", "r²SCAN": 9.9e-24}, "in_HSE06": {"coupling_eV_per_u½Å": 0.0007, "coupling_taken_at": "Mn_Ga–O_N(+1)", "Sommerfeld_factor_at_300_K": 15.0}}, "hole_capture": {"reaction": "Mn_Ga–O_N(+1) + h⁺ → Mn_Ga–O_N(+2)", "centre": "repulsive", "energy_released_eV": {"HSE06": 0.27, "DD-r²SCAN": 0.42, "HISS": 0.28, "r²SCAN": 0.18}, "barrier_on_the_curves_eV": {"HSE06": 0.06, "DD-r²SCAN": 0.01, "HISS": 0.05, "r²SCAN": 0.08}, "Marcus's_barrier_eV": {"HSE06": 0.06, "DD-r²SCAN": 0.02, "HISS": 0.06, "r²SCAN": 0.08}, "absorbed_light_that_frees_the_carrier_eV": {"HSE06": 1.03, "DD-r²SCAN": 1.16, "HISS": 1.05, "r²SCAN": 0.86}, "direct_multiphonon_cross_section_at_300_K_cm²": {"HSE06": 1.9e-17, "DD-r²SCAN": 9.8e-17, "HISS": 2.1e-17, "r²SCAN": 8.2e-18}, "its_range_among_the_hybrids_in_decades": 0.7, "in_HSE06": {"coupling_eV_per_u½Å": 0.062, "coupling_taken_at": "Mn_Ga–O_N(+2)", "Sommerfeld_factor_at_300_K": 0.0056, "coefficient_at_300_K_cm³_per_s": 1.9e-10, "cross_section_cm²": {"150 K": 3e-18, "450 K": 4.6e-17}, "its_activation_energy_near_300_K_eV": 0.06}}, "agreement_between_methods": {"the_level_lies": {"in the gap's lower half": "HSE06, DD-r²SCAN, HISS and r²SCAN"}, "the_lower_barrier_on_the_curves_is": {"the hole's": "HSE06, DD-r²SCAN, HISS and r²SCAN"}, "the_electron's_capture_is": {"inverted": "HSE06, DD-r²SCAN, HISS and r²SCAN"}, "the_hole's_capture_is": {"not inverted": "HSE06, DD-r²SCAN, HISS and r²SCAN"}, "range_of_λ_among_the_hybrids_as_percent_of_its_mean": 4}, "atoms_in_HSE06": {"orbital_that_takes_the_carrier": "By Löwdin's projections at x = 0.5 and one k-point, which can make like atoms differ, it has 35% on Mn1 (mostly d), 22% on N2 (mostly p) and 21% on N1 (mostly p), and 3% on the half of the atoms that is furthest from the defect.", "columns": "atom | place at x = 0, in Å from the defect's middle | move to x = 1, in Å | moments at x = 0 and 1, in μB | Bader charges likewise", "nearest_atoms": ["Mn1 | 0.85 0.49 0.34 | 0.03 0.02 -0.03 | 3.05 3.73 | 1.67 1.58", "O1 | -0.85 -0.49 -0.34 | -0.03 -0.02 -0.02 | 0.08 0.07 | -1.37 -1.38", "N3 | 0.81 0.47 2.18 | 0.01 0.00 0.05 | -0.06 -0.04 | -1.52 -1.58", "Ga1 | -2.48 0.48 0.34 | 0.02 0.01 -0.01 | 0.01 0.01 | 1.73 1.73", "Ga2 | -0.82 -2.39 0.34 | 0.01 0.01 -0.01 | 0.01 0.01 | 1.73 1.73", "Ga3 | -0.83 -0.48 -2.36 | 0.01 0.00 0.01 | 0.01 0.01 | 1.73 1.73", "Ga4 | 2.38 -0.46 -2.30 | 0.01 -0.02 0.04 | 0.01 0.01 | 1.69 1.69", "Ga5 | 2.37 -2.33 0.35 | 0.03 -0.01 -0.01 | 0.01 0.02 | 1.69 1.70", "Ga6 | -0.83 3.22 0.35 | 0.01 0.03 -0.01 | 0.01 0.02 | 1.69 1.70"]}, "curves_in_HSE06": {"columns": "x | Q in u½Å | the cell's energy in eV above its own minimum, of Mn_Ga–O_N(+2) | of Mn_Ga–O_N(+1). Brackets mark a point that the curve leaves out, as one charge's electrons are changing their state there or before it, and a dash one that wasn't obtained.", "points": ["-2.04 | -3.03 | 2.612 | –", "-1.53 | -2.27 | 1.413 | –", "-1.03 | -1.52 | 0.615 | –", "-0.53 | -0.78 | 0.153 | (1.362)", "0.00 | 0.00 | 0.000 | 0.614", "0.25 | 0.37 | 0.032 | 0.343", "0.50 | 0.74 | 0.125 | 0.152", "0.75 | 1.11 | 0.273 | 0.038", "1.00 | 1.48 | 0.469 | 0.000", "1.48 | 2.19 | (0.903) | 0.136", "2.01 | 2.98 | – | 0.593", "2.57 | 3.80 | – | 1.393", "3.16 | 4.67 | – | 2.587"]}, "host_crystal": {"primitive_cell_Å": ["3.1839 0.0000 0.0000", "-1.5920 2.7574 0.0000", "0.0000 0.0000 5.1846"], "supercell_matrix": [[3, -1, 1], [-2, -3, 2], [1, -2, -2]], "nearest_image_Å": 12.6, "means_over_directions_in_r²SCAN": {"optical_permittivity": 5.43, "static_permittivity": 9.95, "mean_longitudinal_optical_phonon_meV": 91}, "masses_of_one_band_and_valley_in_HSE06": {"electron": {"density_of_states": 0.2, "harmonic_mean": 0.2}, "hole": {"density_of_states": 1.4, "harmonic_mean": 0.51}}}, "notes_on_the_results": {"notes_with_values_in_HSE06_unless_they_name_another_method": ["In the search for starts this pair at +2 lay above its separated parts at every Fermi level, so there it isn't bound, and would last only while they can't move."]}, "run_times": ["HSE06 relaxation and search for lower electronic states in our DFT code, 3 runs (156 atoms): 34 to 42 s each on one H100.", "HSE06 in our DFT code: both charges' relaxations, the points of both curves, and the searches for lower electronic states (156 atoms): 258 s on one H100.", "HSE06 relaxation of the perfect supercell, and band edges in the primitive cell, in our DFT code (156 atoms): 16 s on one H200.", "HSE06 electron–phonon couplings with the band edges in our DFT code (156 atoms): 185 s on one H100.", "DD-r²SCAN in our DFT code: both charges' relaxations, the points of both curves, and the searches for lower electronic states (156 atoms): 350 s on one H100.", "DD-r²SCAN relaxation of the perfect supercell, and band edges in the primitive cell, in our DFT code (156 atoms): 14 s on one H200.", "HISS in our DFT code: both charges' relaxations, the points of both curves, and the searches for lower electronic states (156 atoms): 298 s on one H100.", "HISS relaxation of the perfect supercell, and band edges in the primitive cell, in our DFT code (156 atoms): 27 s on one H200.", "r²SCAN in our DFT code: both charges' relaxations, the points of both curves, and the searches for lower electronic states (156 atoms): 1,429 s on 32 vCPUs (AMD EPYC 9755).", "r²SCAN relaxation of the perfect supercell, and band edges in the primitive cell, in our DFT code (156 atoms): 72 s on 32 vCPUs (Intel Xeon)."]}